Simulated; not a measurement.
{"what": "The passage of one Cu atom through monolayer 1H-MoSe₂ with two Se vacancies, one in each face and as close as they can be.", "series": ["Metals through monolayer 1H-MoSe₂ with two Se vacancies, one in each face and as close as they can be (the metal changes)", "Cu through openings in monolayer 1H-MoSe₂ (the opening changes)", "Cu through sheets with two chalcogen vacancies, one in each face and as close as they can be (the sheet changes)"], "method": "Plane-wave PAW DFT in our DFT code, with a smooth cutoff about 450 eV, Gaussian smearing of 0.01 eV, a dipole correction and a search for lower electronic states at each minimum and top. Structures, and every value that names no other method, are from r²SCAN+rVV10 on Γ alone, at its own lattice constant. The values of HSE06+rVV10, rev-vdW-DF2, RPBE are single points at those structures, and not their own minima or saddles. HSE06's rVV10 has our DFT code's own fitted damping. RPBE has no dispersion. Each value under energies includes the change that r²SCAN+rVV10 gave on a Γ-centred 3×3 k-mesh. The periodic cell is neutral, with one guest, and the sheet free-standing, with no substrate, metal film or field. Energies are static, with no zero-point or thermal terms, and with collinear spin and no spin–orbit coupling.", "search": "The learned potential PET-MAD-S 1.6 proposed the structures: it dropped the atom on up to ten spots of each face (or of one, where they're alike) and put it at 16 random places in the sheet, all within 2.5 Å of the defect's middle, and relaxed 14 ways through, of which 2 had their minima relaxed in DFT. The minima and tops given here were then relaxed in r²SCAN+rVV10, with every atom free and the cell fixed, the tops by a climbing elastic band. The atom was also dropped into the widest channel in r²SCAN+rVV10 itself. The path is the lowest over all those hops, which may be joined through copies by symmetry. Hops that looked far lower than the highest weren't climbed. No path was tried on which the atom stays behind in place of one of the sheet's, so a lower route may exist.", "lab_check": "The barriers are unchecked, as we found no measured one for a metal's passage through a known opening. Against related measurements, mostly on supported sheets or bulk crystals, r²SCAN+rVV10 missed two of our marks. Taking a top under the free atom's energy plus 0.3 eV as passable, it gave 4 of 5 reported outcomes (3 of them inferred with DFT's help), but not the only one that was blocked, Au at bilayer silica. For K on graphene it gave a binding 46% (0.46 eV) stronger, and a height just over 7% lower, than those on graphite, against marks of 25% and 7%. It met our marks on 6 bond lengths in graphene's holes (1.2% off on average; 4 are EXAFS fits of N-doped carbon powders) and on adatoms' sites and magnetism (5 of 6 right, but not Co's site).", "known_errors": "The search can miss a lower path or minimum. A second one, with other random starts and twice the effort, moved 5 of 58 random cases' barriers by over 0.1 eV: one down by 0.4 eV (53%), and four up by 8 to 14%. Another learned potential led DFT to a barrier over 0.1 eV lower in 2 of 27 (by 4 to 5%), and to such a deeper minimum in 1 of 28 (by 7% of its binding). Cells about twice as large moved 10 barriers by 0.05 eV on average (1.5% of their mean, but 45% of the smallest), and their binding energies by up to 7%, though the cases that depend most on the k-mesh weren't among them. In 4 cases VASP, on the same structures, differed by up to 0.02 eV in the barrier (at most 8%) and up to 0.13 eV in the binding energy (29% of that one).", "definitions": "A minimum counts if the guest has pulled none of the sheet's atoms from its place and lies within 3.3 Å of the defect's axis, or else only where no other was found. A landing is the lowest such one that an atom dropped from that side relaxed into, which can lie within the sheet, or at which the proposed paths stopped at over 2.2 Å from the middle on that side, if the way from there has the same top. A barrier is the path's top over that landing, so it leaves out the energy to get away again afterwards. The binding energy is the free atom's and the empty sheet's, less that of the deepest minimum that counts, which needn't lie on the path. A height is over the sheet's middle plane, as that lies about the atom. The solid metal is fcc Cu.", "empty_sheet": {"cell": "Mo27Se52", "unstrained_lattice_constant_A": 3.304, "faces_are_alike": true, "widest_straight_channel_radius_to_the_nuclei_A": 1.78, "cell_moment_muB": {"r²SCAN+rVV10": 0.0, "HSE06+rVV10": 0.0, "rev-vdW-DF2": 0.0, "RPBE": 0.0}, "highest_filled_and_lowest_empty_level_from_the_upper_vacuum_eV": {"r²SCAN+rVV10": [-5.6, -4.43], "HSE06+rVV10": [-5.84, -4.25]}, "about": "This is the lowest form that was found from starts near the plain cut. One whose atoms have hopped to other sites could be lower.", "largest_move_as_the_opening_relaxed_A": 0.28}, "free_atom_moment_muB": {"r²SCAN+rVV10": 1.0, "HSE06+rVV10": 1.0, "rev-vdW-DF2": 1.0, "RPBE": 1.0}, "energies": {"barrier_from_above_eV": {"r²SCAN+rVV10": 2.0, "HSE06+rVV10": 2.32, "rev-vdW-DF2": 2.07, "RPBE": 2.36}, "binding_energy_eV": {"r²SCAN+rVV10": 3.11, "HSE06+rVV10": 2.94, "rev-vdW-DF2": 2.67, "RPBE": 2.06}, "top_over_the_free_atom_eV": {"r²SCAN+rVV10": -1.1, "HSE06+rVV10": -0.62, "rev-vdW-DF2": -0.59, "RPBE": 0.3}, "deepest_minimum_over_the_solid_metal_eV": {"r²SCAN+rVV10": 1.03}, "top_over_the_solid_metal_eV": {"r²SCAN+rVV10": 3.03}, "deepest_minimum_over_an_adatom_on_the_perfect_sheet_eV": {"r²SCAN+rVV10": -1.49, "HSE06+rVV10": -1.67, "rev-vdW-DF2": -1.44, "RPBE": -1.39}, "top_over_an_adatom_on_the_perfect_sheet_eV": {"r²SCAN+rVV10": 0.52, "HSE06+rVV10": 0.65, "rev-vdW-DF2": 0.63, "RPBE": 0.98}}, "agreement": {"barrier_from_above": "The 4 functionals span 0.36 eV (18% of r²SCAN+rVV10's value), and agree on the sign.", "binding_energy": "The 4 functionals span 1.05 eV (34% of r²SCAN+rVV10's value), and agree on the sign.", "top_over_the_free_atom": "The 4 functionals span 1.40 eV (127% of r²SCAN+rVV10's value), and differ in sign."}, "rates": {"about": "log₁₀ of the passages a second of an atom at the upper landing, by Arrhenius's law with an assumed, and not calculated, attempt frequency of 10¹³ per second. It leaves out getting away on the far side, and the atom's leaving by easier ways.", "at_100_C": {"r²SCAN+rVV10": -14.0, "HSE06+rVV10": -18.3, "rev-vdW-DF2": -15.0, "RPBE": -18.9, "spread_in_decades": 4.9}, "at_400_C": {"r²SCAN+rVV10": -2.0, "HSE06+rVV10": -4.4, "rev-vdW-DF2": -2.5, "RPBE": -4.7, "spread_in_decades": 2.7}}, "landing_from_above": {"height_A": 1.94, "nearest_neighbours_A": {"Mo": [2.58, 2.59, 2.59]}, "guest_hirshfeld_moment_muB": 0.05, "guest_bader_charge_e": 0.09, "largest_move_of_a_sheet_atom_A": 0.14, "cell_moment_muB": {"r²SCAN+rVV10": 1.0, "HSE06+rVV10": 1.0, "rev-vdW-DF2": 1.0, "RPBE": 1.0}, "highest_filled_and_lowest_empty_level_from_the_upper_vacuum_eV": {"r²SCAN+rVV10": [-4.82, -4.26], "HSE06+rVV10": [-5.21, -4.08]}}, "top_of_the_path": {"height_A": 0.0, "nearest_neighbours_A": {"Mo": [2.22, 2.22, 2.27]}, "guest_hirshfeld_moment_muB": 0.02, "guest_bader_charge_e": -0.49, "sheet_bonds_opened": ["Mo–Mo from 2.82 to 3.76 Å", "Mo–Mo from 2.82 to 4.08 Å", "Mo–Mo from 2.82 to 3.76 Å"], "largest_move_of_a_sheet_atom_A": 0.67, "cell_moment_muB": {"r²SCAN+rVV10": 1.0, "HSE06+rVV10": 1.0, "rev-vdW-DF2": 1.0, "RPBE": 1.0}, "highest_filled_and_lowest_empty_level_from_the_upper_vacuum_eV": {"r²SCAN+rVV10": [-5.25, -4.61], "HSE06+rVV10": [-5.65, -4.67]}, "energy_of_bending_the_sheet_alone_eV": 2.84}, "path": {"about": "From above to below, in r²SCAN+rVV10, without the finer mesh. Energies count from the landing from above, and the images' include the smearing's entropy.", "steps": [{"minimum_eV": 0.0, "height_A": 1.94, "nearest_neighbours_A": {"Mo": [2.58, 2.59, 2.59]}}, {"hop": "climbed", "top_eV": 2.02, "images_height_A": [1.94, 1.51, 0.85, 0.0, -0.65, -1.25, -1.65, -1.94], "images_eV": [0.0, 0.59, 1.63, 2.02, 1.8, 1.1, 0.31, 0.0], "images_cell_moment_muB": [1.0, 1.0, 1.0, 1.0, 1.0, 1.0, 1.0, 1.0]}, {"minimum_eV": 0.0, "height_A": -1.94, "nearest_neighbours_A": {"Mo": [2.58, 2.59, 2.59]}}], "crosses_this_far_from_the_axis_A": 0.2, "higher_paths_tops_eV": [2.67]}, "structures": {"about": "Cartesian positions in Å, from r²SCAN+rVV10, of the guest and of 24 of the sheet's atoms about its way.", "cell": [[14.866, 8.583, 0.0], [-14.866, 8.583, 0.0], [0.0, 0.0, 17.0]], "empty": ["Mo 3.24 -1.87 0.00", "Mo 1.41 0.81 0.00", "Se 3.15 0.02 1.65", "Se 3.15 0.02 -1.65", "Mo 4.89 0.96 0.00", "Mo -1.41 0.81 0.00", "Mo -3.28 3.76 0.00", "Se -1.59 2.72 1.65", "Se -1.59 2.72 -1.65", "Mo 0.00 3.74 0.00", "Se 1.59 2.72 1.65", "Se 1.59 2.72 -1.65", "Mo 3.28 3.76 0.00", "Mo -1.62 -4.72 0.00", "Mo -3.24 -1.87 0.00", "Se -1.56 -2.74 1.65", "Se -1.56 -2.74 -1.65", "Mo 1.62 -4.72 0.00", "Mo 0.00 -1.63 0.00", "Se 1.56 -2.74 1.65", "Se 1.56 -2.74 -1.65", "Mo -4.89 0.96 0.00", "Se -3.15 0.02 1.65", "Se -3.15 0.02 -1.65"], "landing_from_above": ["Cu 0.06 -0.04 1.94", "Mo 3.25 -1.88 0.00", "Mo 1.46 0.95 0.00", "Se 3.17 0.03 1.64", "Se 3.17 0.02 -1.64", "Mo 4.90 0.96 0.00", "Mo -1.42 0.83 0.02", "Mo -3.27 3.76 0.01", "Se -1.58 2.75 1.66", "Se -1.58 2.73 -1.65", "Mo 0.01 3.78 0.01", "Se 1.62 2.80 1.67", "Se 1.61 2.80 -1.67", "Mo 3.29 3.79 0.00", "Mo -1.64 -4.74 0.00", "Mo -3.26 -1.90 0.01", "Se -1.61 -2.81 1.67", "Se -1.61 -2.80 -1.67", "Mo 1.62 -4.73 0.00", "Mo -0.08 -1.75 0.00", "Se 1.56 -2.76 1.64", "Se 1.57 -2.76 -1.64", "Mo -4.89 0.95 0.01", "Se -3.17 0.00 1.66", "Se -3.15 0.00 -1.64"], "top_of_the_path": ["Cu 0.14 -0.08 0.00", "Mo 3.22 -1.86 0.00", "Mo 1.93 1.24 0.00", "Se 3.32 0.03 1.69", "Se 3.32 0.03 -1.69", "Mo 4.99 0.93 0.00", "Mo -1.83 1.06 0.00", "Mo -3.28 3.84 0.00", "Se -1.64 2.86 1.69", "Se -1.64 2.86 -1.69", "Mo 0.03 3.76 0.00", "Se 1.69 2.95 1.74", "Se 1.69 2.95 -1.74", "Mo 3.30 3.90 0.00", "Mo -1.73 -4.81 0.00", "Mo -3.24 -1.90 0.00", "Se -1.71 -2.94 1.74", "Se -1.71 -2.94 -1.74", "Mo 1.69 -4.79 0.00", "Mo -0.11 -2.29 0.00", "Se 1.64 -2.89 1.69", "Se 1.64 -2.89 -1.69", "Mo -4.97 0.92 0.00", "Se -3.30 -0.01 1.69", "Se -3.30 -0.01 -1.69"]}, "run_times": ["relaxation with r²SCAN+rVV10 in our DFT code (3 atoms): 7 s on 8 vCPUs (AMD EPYC).", "starting structures, relaxed by the learned potential PET-MAD-S 1.6 (79 atoms): 41 s on 4 vCPUs (AMD EPYC).", "r²SCAN+rVV10 relaxations in our DFT code, with searches for lower electronic states, 17 runs (79 to 80 atoms): 153 to 364 s each on 16 vCPUs (AMD EPYC).", "a search for resting places and paths, by the learned potential PET-MAD-S 1.6 (80 atoms): 833 s on 8 vCPUs (AMD EPYC).", "r²SCAN+rVV10 climbing elastic band in our DFT code, with a search for lower electronic states at its top, 2 runs (80 atoms): 1,235 to 2,304 s each on 16 vCPUs (AMD EPYC).", "single points in our DFT code, with searches for lower electronic states, by r²SCAN+rVV10, rev-vdW-DF2, RPBE, 4 runs (1 to 80 atoms): 31 to 801 s each on 16 vCPUs (AMD EPYC).", "HSE06+rVV10 single point in our DFT code, started from r²SCAN+rVV10's, with searches for lower electronic states, 4 runs (1 to 80 atoms): 22 to 61 s each on one H200.", "single points in our DFT code, with searches for lower electronic states, by r²SCAN+rVV10 (79 atoms): 364 s on 16 vCPUs (AMD EPYC).", "r²SCAN+rVV10 relaxation of the solid metal in our DFT code (1 atoms): 8 s on 8 vCPUs (AMD EPYC)."]}